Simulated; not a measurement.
{"formula": "SnNb2F11", "space_group": "Ibam", "property": "orbital make-up of the electronic states", "method": {"name": "r²SCAN, with Löwdin's projections of the states", "program": "our DFT code", "known_error": "In our tests on 61 crystals, our DFT code and VASP agreed within 0.05 eV on a centre and 1 point on a share nine times in ten, but another choice of orbitals often changes a share by 10 to 60% of itself, and typically moves a centre by 0.1 eV, or by 0.3 for an early metal's d and 0.7 for a metal's p."}, "notes": ["Our DFT code projects the states on free atoms' orbitals, made orthogonal by Löwdin's method, and our own script averages over energy, so counts and shares are approximate.", "A shell's centre is the mean energy of the middle 80% of its filled states, over all its element's atoms, and its marks are the means around their 10% and 90% points. Its count includes its share of the bonds, so a formally empty shell has one too.", "What a shell has below the lowest energy that is counted, as in the 2s bands of N, O and F, is left out, so its count can be short.", "Energies are from the Fermi level, and states are counted down to −12 eV, or −17 for Sn 5s. A shell may have gaps between its marks, so its centre is a mean and needn't be a level. Weight in a distant band can pull a mark far out, and the centre too.", "Densities of states are of both spins, and are converged to about 5%, except beside narrow peaks and in dips. Those at the Fermi level are averaged over about 0.1 eV, so beside a steep edge they take in its tail.", "The rest of the states lies in shells that aren't named, such as most elements' outer s, or in no orbital, as between the atoms. Most metals' empty p shells aren't projected on, so their neighbours' counts and shares take in part of that weight.", "These states are calculated without spin–orbit coupling, which would split Sn 5p.", "The remaining notes are on the crystal's structure and ground state.", "Without a U, r²SCAN can turn an insulating oxide or halide with moments into a metal.", "r²SCAN can give a metal moments that are too large, or that the real one lacks, and can choose the wrong order."], "caution": "The crystal's structure or ground state is in some doubt; see the notes after the results.", "values": {"filled_shells": {"Sn 5s": {"electrons_per_atom": 1.9, "centre_eV": -5.26, "lower_mark_eV": -9.8, "upper_mark_eV": -3.0}, "Sn 5p": {"electrons_per_atom": 0.6, "centre_eV": -7.87, "lower_mark_eV": -8.9, "upper_mark_eV": -6.4}, "Nb 4d": {"electrons_per_atom": 2.3, "centre_eV": -7.34, "lower_mark_eV": -9.4, "upper_mark_eV": -0.5}, "F 2p": {"electrons_per_atom": 5.5, "centre_eV": -6.74, "lower_mark_eV": -8.8, "upper_mark_eV": -5.4}}, "states_at_the_fermi_level_per_eV_per_atom": 0.1, "mean_states_per_eV_per_atom_in_ranges_from_the_fermi_level": {"−1.5 to 0 eV": 0.048, "−0.3 to 0 eV": 0.15, "0 to 0.3 eV": 0.23, "0 to 1.5 eV": 0.39}, "shares_at_the_fermi_level_percent": {"Nb 4d": 73, "F 2p": 21, "Sn 5p": 1, "the rest": 5}, "states_at_the_fermi_level_per_eV_per_atom_of_its_element": {"Sn 5s": 0.005, "Sn 5p": 0.017, "Nb 4d": 0.53, "F 2p": 0.028}}, "structure": {"cell": {"a": 7.693, "b": 10.001, "c": 11.108}, "sites": [["Sn", "4a", 0, 0, 0.25], ["Nb", "8j", 0.1312, 0.3202, 0], ["F", "4d", 0.5, 0, 0], ["F", "8j", 0.1336, 0.7179, 0], ["F", "16k", 0.0995, 0.1922, 0.1298], ["F", "16k", 0.2452, 0.0758, 0.3792]], "relaxed_in": "r²SCAN", "starting_structure": "a calculated one from the Alexandria database"}, "ground_state": {"method": "r²SCAN", "program": "our DFT code", "energy_above_hull_meV_per_atom": 43, "magnetic_order": "ferromagnetic", "kind_of_order_is_decided_in_this_method": false}, "notes_on_the_results": {"notes": ["Within 1.5 eV of the Fermi level the density of states, per eV and atom and averaged over about 0.1 eV, is highest (0.62) at +0.95 eV. It stays above half of that from +0.48 to +1.13 eV. Unaveraged, it is under 0.002, as in a gap or a very light band, from about −2.73 to −0.53 eV.", "The remaining notes are on the crystal's structure and ground state.", "The magnetic order is undecided, since the lowest states are too close to rank with confidence."]}, "run_times": {"this_property": ["Our DFT code, r²SCAN single point with density of states (28 atoms, 6×6×6 k-mesh, 11×11×11 k-mesh for the density of states, spin-polarised): 3.6 min on 16 vCPUs (AMD EPYC)."]}}